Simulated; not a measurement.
{"series": "Knocking Mg, kicked with one shared ligand, off bare MgO(100), along the normal, after a modification (O replaced by 2 Cl)", "what_changes": "the coverage, and with it the site", "about": "These values are gathered from the members' own records, and the series may have further members that aren't given here. A pair of members is compared in the methods that have both. The methods disagree on it if two put it in opposite orders, each by more than any stated margin, and it's otherwise too close to tell if one is within that margin. Signs are counted likewise. A percentage is null where the mean size is within the margin. Agreement between methods doesn't show that they're right.", "quantities": [{"quantity": "the least kick that takes it off, in eV", "methods_and_checks": ["Molecular dynamics in r²SCAN in VASP, on few k-points, with each threshold found to within 3%. Where surfaces are compared, each has one site, chosen for its few bonds to the host, and beside a foreign atom if any is. It needn't be the easiest site. A group's atoms all get the same velocity, and the threshold for a recoil of just one of them could be quite different. A sample was searched again in other functionals. Three thresholds in r²SCAN were checked against electron-beam damage. A threshold's largest part is the energy to free an atom, which was checked by 24 elements' cohesive energies, without zero-point or spin–orbit terms. In r²SCAN those are a mean of 0.36 eV (6%) off, and the differences between elements 0.51 eV (25%), of which 94% have the right sign. The three thresholds meet the marks that were set beforehand, and those differences miss theirs, of 20%. Neither check has a surface of this sort, so it's unchecked."], "members": [{"member": "1 in the cell, or 0.7 per nm²: MgCl from atom 65, with 7 bonds to Mg and O", "r²SCAN": 14.8}, {"member": "4 in the cell, or 2.8 per nm²: MgCl from atom 73, with 4 bonds to Cl, Mg and O", "note": "MgCl₂ leaves. Its own record lists doubts.", "r²SCAN": 12.5}, {"member": "8 in the cell, or 5.7 per nm²: MgCl from atom 94, with 6 bonds to Cl and Mg", "note": "MgCl₂ leaves.", "r²SCAN": 7.74}]}, {"quantity": "the frozen removal energy, in eV", "methods_and_checks": ["In VASP, on few k-points. The energy to take the kicked atoms far away with every atom frozen, theirs and the slab's, as single points on the r²SCAN structure. The slab and the free atoms are each neutral, and each the lowest that a few starting spins led to. The other methods start from r²SCAN's electronic states, and only rVV10 has long-range dispersion. Nothing relaxes, so it's more than a desorption energy. It can't be measured."], "members": [{"member": "1 in the cell, or 0.7 per nm²: MgCl from atom 65, with 7 bonds to Mg and O", "r²SCAN": 10.63, "r²SCAN+rVV10": 10.9, "PBEsol": 10.16, "RPBE": 8.84, "HSE06": 10.64}, {"member": "4 in the cell, or 2.8 per nm²: MgCl from atom 73, with 4 bonds to Cl, Mg and O", "note": "Its own record lists doubts.", "r²SCAN": 7.14, "r²SCAN+rVV10": 7.35, "PBEsol": 6.85, "RPBE": 5.95, "HSE06": 7.1}, {"member": "8 in the cell, or 5.7 per nm²: MgCl from atom 94, with 6 bonds to Cl and Mg", "r²SCAN": 7.54, "r²SCAN+rVV10": 7.79, "PBEsol": 7.16, "RPBE": 6.21, "HSE06": 7.68}], "agreement": {"margin": 0.1, "all methods": {"on_each_member's_sign": {"agree": 3, "disagree": 0}, "on_each_pair's_order": {"agree": 3, "disagree": 0}}, "r²SCAN+rVV10 against r²SCAN": {"on_each_member's_sign": {"agree": 3, "disagree": 0}, "on_each_pair's_order": {"agree": 3, "disagree": 0}, "mean_difference": 0.243, "mean_absolute_difference_as_percent_of_the_mean_size": 2.9, "mean_absolute_difference_in_changes_between_members_as_percent_of_their_mean_size": 1.7}, "PBEsol against r²SCAN": {"on_each_member's_sign": {"agree": 3, "disagree": 0}, "on_each_pair's_order": {"agree": 3, "disagree": 0}, "mean_difference": -0.38, "mean_absolute_difference_as_percent_of_the_mean_size": 4.5, "mean_absolute_difference_in_changes_between_members_as_percent_of_their_mean_size": 5.2}, "RPBE against r²SCAN": {"on_each_member's_sign": {"agree": 3, "disagree": 0}, "on_each_pair's_order": {"agree": 3, "disagree": 0}, "mean_difference": -1.44, "mean_absolute_difference_as_percent_of_the_mean_size": 17.0, "mean_absolute_difference_in_changes_between_members_as_percent_of_their_mean_size": 17.2}, "HSE06 against r²SCAN": {"on_each_member's_sign": {"agree": 3, "disagree": 0}, "on_each_pair's_order": {"agree": 3, "disagree": 0}, "mean_difference": 0.0367, "mean_absolute_difference_as_percent_of_the_mean_size": 0.8, "mean_absolute_difference_in_changes_between_members_as_percent_of_their_mean_size": 5.2}}}]}